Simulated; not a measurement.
{"reaction": "P(OtBu)3 + H2O → P(OH)(OtBu)2 + tBuOH", "what": "Exchange of OtBu in tris(tert-butoxy)phosphine with H2O, in the gas", "ligands": {"OtBu": "tert-butoxo", "OH": "hydroxo"}, "about": "Each species is calculated as one uncharged molecule in vacuum, in its lowest form found, whatever its form in a real solid, liquid or vapour. Molecules are chosen to fill series, and some have never been made.", "series": ["Exchange of OtBu in M(OtBu)3 with H2O, in the gas", "Exchange of X in PX3 with H2O, in the gas"], "method": {"program": "The DFT code, in Gaussian basis sets, with all electrons and scalar relativity (X2C).", "structures": "Shapes, conformers and spins were searched with the learned potential OrbMol-v2. The lowest few of each spin were then relaxed in PBE0-D3(BJ), which also gave the harmonic vibrations. That used x2c-TZVPPall on C and H, and the energies' basis on other atoms.", "energies": "Single points on those structures, each with a search for lower electronic states, in x2c-TZVPPall (quadruple zeta from K on) with added diffuse functions, and with no counterpoise correction. Open shells are unrestricted, and so is a singlet where that lowers it. Each species has the spin that is lowest in ωB97M-V, which is the main method. ωB97M(2) is a double hybrid.", "CCSD(T)": "On restricted Hartree–Fock orbitals, in x2c-TZVPPall, plus MP2's change on going to x2c-QZVPPall with added diffuse functions. Hf to Hg instead have cc-pwCVTZ-PP and cc-pwCVQZ-PP, with core potentials. The valence is correlated, with any shells just under it, and the rest is frozen. It isn't extrapolated to a complete basis.", "thermal_terms": "An ideal gas at 1 bar, of rigid rotors with PBE0-D3(BJ)'s unscaled harmonic vibrations. The entropy of modes under about 100 cm⁻¹ is damped by Grimme's formula. Only one conformer counts, so entropies and free energies of floppy molecules are rough. All the methods share these terms, and the spin–orbit shift.", "charges_and_bond_orders": "Intrinsic charges and spin populations come from the DFT code's own form of intrinsic atomic orbitals, and bond orders are Wiberg–Mayer indices in similar orbitals.", "spin_orbit_coupling": "Only degenerate radicals' first-order lowering is counted, from their PBE0 orbitals, or for a free atom from the DFT code's built-in PBE atom."}, "check_against_measurements": "This reaction counts as unchecked, as the check had too few cases like it. On 30 measured exchange enthalpies (nearly all the mean, per ligand, of replacing all of a centre's halides, methyls or hydrides with HF or water), ωB97M-V is off by a mean of 5 kJ/mol (11%), and passes the marks that were set beforehand.", "check_of_the_search": "Of 139 random reactions that were searched again, with 2.5 times the effort and other random starts, 0 of 263 species and 2 of 32 saddles came out over 4 kJ/mol lower. The largest fall in a barrier was 41 kJ/mol (13%). The reaction enthalpies moved by a mean of 0.1 kJ/mol (0.04%). That leaves out 1 whose repeat hadn't ended.", "products_less_reactants": {"enthalpy_at_298_K_kJ_per_mol": {"ωB97M-V": 0.7, "PBE0-D3(BJ)": -2.0, "r²SCAN-D4": -2.7, "ωB97M(2)": 0.6, "CCSD(T)": 2.8}, "agreement": "The 5 values leave its sign open, as at least one is within 4 kJ/mol of zero. They span 6 kJ/mol.", "its_parts_kJ_per_mol": {"ωB97M-V electronic energy": -0.2, "spin–orbit shift": 0.0, "PBE0-D3(BJ) zero-point energy": 4.7, "heating to 298 K": -3.9}, "PBE0-D3(BJ)_entropy_at_298_K_J_per_mol_K": 41, "ωB97M-V_Gibbs_energy_at_1_bar_kJ_per_mol": {"298 K": -12, "500 K": -22, "700 K": -32}, "D3(BJ)_dispersion's_part_of_PBE0's_value_kJ_per_mol": 16.9}, "barrier": {"path": "One step, in the reactant's spin, in which one molecule of the co-reactant binds to the centre, and passes a hydrogen to the leaving ligand's donor atom. No other mechanism was searched, and one may be faster. Any complex of the two reactants isn't calculated here. Where a Lewis acid meets a base such as NH3 or H2O, the barrier from their complex can be higher by 100 kJ/mol or more.", "search": "It's the lowest found in 48 tries with the learned potential OrbMol-v2, refined in PBE0-D3(BJ). Only the potential's own saddle, which lies close by, was followed downhill to both sides.", "check_against_measurements": "This kind of step is unchecked, as the check had no such case. A check on 9 measured activation energies (of β-hydride elimination from alkyls of B, Al and Ga, and of the decay of SiH4, Si2H6 and GeH4) missed its marks, as only 5 gave a saddle in PBE0. With ωB97M-V added for such saddles, 9 of the same cases give one, and ωB97M-V is off by a mean of 10 kJ/mol (6.3%), and most on Si2H6, whose saddle lies under its products. Its changes between like molecules are 83% off, and too few are clear for a verdict.", "from_the_separate_reactants_to_the_saddle_without_tunnelling": {"enthalpy_at_298_K_kJ_per_mol": {"ωB97M-V": 170.6, "PBE0-D3(BJ)": 167.7, "r²SCAN-D4": 154.4, "ωB97M(2)": 174.5}, "agreement": "The 4 values agree on its sign. They span 20 kJ/mol, or 12% of ωB97M-V's.", "no_value": {"CCSD(T)": "A run failed, or lacked memory."}, "its_parts_kJ_per_mol": {"ωB97M-V electronic energy": 169.7, "spin–orbit shift": 0.0, "PBE0-D3(BJ) zero-point energy": 6.8, "heating to 298 K": -5.8}, "PBE0-D3(BJ)_entropy_at_298_K_J_per_mol_K": -163, "ωB97M-V_Gibbs_energy_at_1_bar_kJ_per_mol": {"298 K": 219, "500 K": 252, "700 K": 284}, "D3(BJ)_dispersion's_part_of_PBE0's_value_kJ_per_mol": -11.2}, "saddle_in_PBE0-D3(BJ)": {"imaginary_wavenumber_cm⁻¹": 217, "breaking": [{"bond": "O–H", "length_Å": 1.484, "order": 0.21}, {"bond": "P–O", "length_Å": 2.178, "order": 0.31}], "forming": [{"bond": "O–H", "length_Å": 1.023, "order": 0.62}, {"bond": "P–O", "length_Å": 2.067, "order": 0.4}], "moving_hydrogen's_intrinsic_charge_e": 0.38, "centre's_intrinsic_charge_e": 1.2, "atoms_Å": "P 0.000 0.000 0.000; C 3.189 2.650 -1.686; C 1.728 2.360 -1.379; C 1.070 3.556 -0.722; C 0.978 1.981 -2.649; O 1.717 1.266 -0.439; H 3.668 1.778 -2.137; H 3.724 2.903 -0.770; H 3.274 3.486 -2.383; H 0.029 3.337 -0.487; H 1.105 4.413 -1.396; H 1.589 3.825 0.199; H 0.973 2.823 -3.343; H 1.454 1.135 -3.149; H -0.057 1.718 -2.423; C -1.200 3.075 2.213; C -0.518 1.716 2.241; C -1.286 0.781 3.162; C 0.928 1.864 2.685; O -0.627 1.215 0.886; H -1.253 3.488 3.222; H -2.214 2.979 1.824; H -0.651 3.775 1.585; H -2.317 0.681 2.819; H -1.298 1.185 4.176; H -0.826 -0.203 3.186; H 0.952 2.346 3.665; H 1.488 2.479 1.984; H 1.421 0.898 2.759; C 2.652 -2.093 1.195; C 1.157 -2.117 1.458; C 0.892 -2.388 2.931; C 0.438 -3.148 0.608; O 0.613 -0.786 1.252; H 3.087 -3.049 1.493; H 2.851 -1.921 0.141; H 3.123 -1.305 1.785; H 1.349 -1.617 3.553; H 1.315 -3.353 3.211; H -0.180 -2.411 3.135; H 0.774 -4.146 0.894; H -0.640 -3.094 0.776; H 0.648 -2.993 -0.447; O 1.389 -0.946 -1.204; H 1.951 0.400 -0.931; H 0.937 -0.955 -2.050"}}, "rates": {"method": "Transition-state theory for this one path, with no tunnelling or recrossing, for a free precursor molecule in 100 Pa of the co-reactant. It's capped where the step or its reverse would outrun the collisions of hard spheres 5 Å across. Where the two bind by over about 90 kJ/mol, most of the precursor can be held as their complex, and reacts more slowly than this. It's the forward rate alone, in the high-pressure limit, so a small molecule at a reactor's pressure can be far slower, and a surface far faster. The rates aren't checked against measurements, and an error of 10 kJ/mol changes one 8-fold at 300 °C. The methods share their entropies, whose error can be tenfold too, and isn't in the spread.", "200 °C": {"log10_of_the_rate_per_s": {"ωB97M-V": -17.3, "PBE0-D3(BJ)": -17.0, "r²SCAN-D4": -15.5, "ωB97M(2)": -17.7}, "spread_across_methods_in_powers_of_ten": 2.2, "in_ωB97M-V": {"set_by": "the saddle", "ΔH_kJ_per_mol": 170, "log10_of_the_prefactor_of_exp(−ΔH/RT)_per_s": 1.5}}, "300 °C": {"log10_of_the_rate_per_s": {"ωB97M-V": -13.9, "PBE0-D3(BJ)": -13.7, "r²SCAN-D4": -12.4, "ωB97M(2)": -14.3}, "spread_across_methods_in_powers_of_ten": 1.8, "in_ωB97M-V": {"set_by": "the saddle", "ΔH_kJ_per_mol": 171, "log10_of_the_prefactor_of_exp(−ΔH/RT)_per_s": 1.6}}, "400 °C": {"log10_of_the_rate_per_s": {"ωB97M-V": -11.5, "PBE0-D3(BJ)": -11.3, "r²SCAN-D4": -10.3, "ωB97M(2)": -11.8}, "spread_across_methods_in_powers_of_ten": 1.6, "in_ωB97M-V": {"set_by": "the saddle", "ΔH_kJ_per_mol": 171, "log10_of_the_prefactor_of_exp(−ΔH/RT)_per_s": 1.7}}}, "species": [{"species": "P(OtBu)3", "name": "tris(tert-butoxy)phosphine", "formula": "C12H27O3P", "spin": "singlet", "starts_relaxed": {"by the learned potential": 48, "by DFT, until clearly higher": 2}, "in_PBE0-D3(BJ)": {"bonds_to_the_centre": [{"ligand": "OtBu", "count": 2, "distances_Å": {"P–O": 1.64}, "bond_order": 0.8, "relaxed_force_constant_N_per_m": 379, "ligand's_intrinsic_charge_e": -0.41}, {"ligand": "OtBu", "count": 1, "distances_Å": {"P–O": 1.606}, "bond_order": 0.87, "relaxed_force_constant_N_per_m": 447, "ligand's_intrinsic_charge_e": -0.4}], "angles_degrees": {"O–P–O": [96, 100, 104]}, "centre's_charge_e": {"intrinsic": 1.2, "Bader": 2.3}, "dipole_moment_D": 0.92, "highest_filled_level_eV": -6.36, "orbital_gap_eV": 6.16, "zero_point_energy_kJ_per_mol": 998.6, "entropy_at_298_K_J_per_mol_K": 609, "strongest_harmonic_infrared_bands_[cm⁻¹,km/mol]": [[959, 366], [992, 407], [1211, 263], [1392, 137], [3138, 257]], "atoms_Å": "P 0.000 0.000 0.000; C 2.896 2.426 -1.051; C 1.599 1.694 -1.343; C 0.463 2.686 -1.543; C 1.758 0.799 -2.564; O 1.369 0.886 -0.173; H 3.701 1.712 -0.872; H 2.787 3.050 -0.163; H 3.174 3.063 -1.893; H -0.478 2.172 -1.749; H 0.684 3.344 -2.385; H 0.328 3.298 -0.650; H 1.995 1.399 -3.445; H 2.566 0.084 -2.405; H 0.838 0.247 -2.763; C -1.809 2.722 2.139; C -0.902 1.505 2.188; C -1.447 0.473 3.161; C 0.512 1.914 2.564; O -0.977 0.949 0.851; H -1.860 3.198 3.120; H -2.816 2.431 1.839; H -1.432 3.449 1.419; H -2.445 0.158 2.853; H -1.513 0.901 4.163; H -0.799 -0.401 3.194; H 0.498 2.356 3.563; H 0.905 2.653 1.866; H 1.184 1.058 2.571; C 1.993 -2.377 -0.192; C 0.972 -2.322 0.933; C 1.593 -2.787 2.237; C -0.257 -3.151 0.597; O 0.575 -0.960 1.188; H 2.360 -3.397 -0.316; H 1.550 -2.060 -1.138; H 2.837 -1.722 0.029; H 2.457 -2.170 2.486; H 1.916 -3.826 2.157; H 0.869 -2.711 3.050; H 0.016 -4.199 0.459; H -0.989 -3.086 1.404; H -0.725 -2.794 -0.322"}}, {"species": "H2O", "name": "water", "formula": "H2O", "smiles": "O", "spin": "singlet"}, {"species": "P(OH)(OtBu)2", "name": "bis(tert-butoxy)(hydroxy)phosphine", "formula": "C8H19O3P", "spin": "singlet", "starts_relaxed": {"by the learned potential": 40, "by DFT, until clearly higher": 2}, "in_PBE0-D3(BJ)": {"bonds_to_the_centre": [{"ligand": "OH", "count": 1, "distances_Å": {"P–O": 1.621}, "bond_order": 0.86, "relaxed_force_constant_N_per_m": 443, "ligand's_intrinsic_charge_e": -0.42}, {"ligand": "OtBu", "count": 2, "distances_Å": {"P–O": 1.636}, "bond_order": 0.81, "relaxed_force_constant_N_per_m": 392, "ligand's_intrinsic_charge_e": -0.41}], "angles_degrees": {"O–P–O": [96, 97, 102]}, "centre's_charge_e": {"intrinsic": 1.23, "Bader": 2.3}, "dipole_moment_D": 1.75, "highest_filled_level_eV": -6.7, "orbital_gap_eV": 6.5, "zero_point_energy_kJ_per_mol": 703.8, "entropy_at_298_K_J_per_mol_K": 515, "strongest_harmonic_infrared_bands_[cm⁻¹,km/mol]": [[827, 118], [847, 233], [963, 394], [1212, 144], [3139, 154]], "atoms_Å": "P 0.000 0.000 0.000; O -0.259 1.308 -0.923; H -0.064 2.129 -0.455; C 3.903 0.083 0.367; C 2.637 -0.483 -0.248; C 2.541 -1.979 0.013; C 2.590 -0.188 -1.739; O 1.564 0.197 0.437; H 4.784 -0.386 -0.074; H 3.913 -0.096 1.443; H 3.958 1.159 0.197; H 1.616 -2.387 -0.398; H 2.564 -2.179 1.085; H 3.380 -2.499 -0.453; H 1.686 -0.598 -2.194; H 3.453 -0.635 -2.237; H 2.603 0.888 -1.917; C -2.420 -0.949 1.926; C -1.158 -0.258 2.418; C -1.472 0.689 3.559; C -0.109 -1.274 2.841; O -0.644 0.592 1.371; H -2.200 -1.605 1.083; H -2.859 -1.551 2.724; H -3.155 -0.209 1.605; H -0.565 1.197 3.890; H -1.894 0.141 4.403; H -2.192 1.442 3.237; H 0.819 -0.773 3.117; H -0.469 -1.848 3.696; H 0.106 -1.976 2.032"}}, {"species": "tBuOH", "name": "tert-butanol", "formula": "C4H10O", "smiles": "CC(C)(C)O", "spin": "singlet"}], "run_times": ["search over shapes, conformers and spins, with the learned potential OrbMol-v2, 4 runs (3 to 43 atoms): 13 to 286 s each on 4 vCPUs (AMD EPYC).", "PBE0-D3(BJ) relaxations and vibrations, in the DFT code, 2 runs (31 to 43 atoms): 189 to 405 s each on 16 vCPUs (AMD EPYC).", "single points in four functionals, with PBE0's charges and bond orders, in the DFT code, 3 runs (31 to 46 atoms): 127 to 329 s each on 16 vCPUs (AMD EPYC).", "PBE0-D3(BJ) relaxations and vibrations, in the DFT code, 2 runs (3 to 15 atoms): 7 to 30 s each on 4 vCPUs (AMD EPYC).", "single points in four functionals, with PBE0's charges and bond orders, in the DFT code, 2 runs (3 to 15 atoms): 13 to 38 s each on 4 vCPUs (AMD EPYC).", "CCSD(T) in a triple-zeta basis, and MP2 in a quadruple-zeta one, in the DFT code, 2 runs (31 to 43 atoms): 53 to 120 s each on one H200.", "CCSD(T) in a triple-zeta basis, and MP2 in a quadruple-zeta one, in the DFT code (3 atoms): 3 s on 4 vCPUs (AMD EPYC).", "CCSD(T) in a triple-zeta basis, and MP2 in a quadruple-zeta one, in the DFT code (15 atoms): 28 s on 16 vCPUs (AMD EPYC).", "search for the saddle point, with the learned potential OrbMol-v2 (46 atoms): 2,991 s on 4 vCPUs (AMD EPYC).", "PBE0-D3(BJ) saddle search and vibrations, in the DFT code (46 atoms): 504 s on 16 vCPUs (AMD EPYC).", "CCSD(T), not tried on CPUs once it had given no value on a GPU: 1 s on 4 vCPUs (AMD EPYC)."]}